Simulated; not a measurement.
{"formula": "RbMnBrCl2", "space_group": "R-3m", "property": "effective masses", "method": {"name": "r²SCAN+U+rVV10 without spin–orbit coupling or phonons, as the bare bands' conductivity masses, averaged over each edge's carriers at 300 K", "program": "The DFT code and BoltzTraP2 26.3.1"}, "notes": ["A carrier's mass is the harmonic mean over directions.", "The distance to the next band is the least at one k-point, among the states within 0.1 eV of the edge.", "Spin–orbit coupling splits a degenerate valence top, and can make the holes' density-of-states mass lighter.", "The moments are held in their order, which a real crystal may have lost at 300 K. Another order, even of nearly the same energy, can halve or double a heavy mass.", "Values are capped at 50 mₑ. A heavier mass is only rough, and the interpolation's noise can make it far too light.", "These masses can depend strongly on the U, and with the same U two codes differed by a quarter in one of our tests. Real carriers in such a crystal may hop as small polarons, which are left out.", "The remaining notes are on the crystal's structure and ground state.", "In our tests on five chlorides and bromides, the gap in r²SCAN with a U was up to 1.5 eV too narrow.", "r²SCAN+U+rVV10 can choose the wrong magnetic order, or give one to a crystal that really has none."], "caution": "Some of these results are doubtful; see the notes after them.", "values": {"electron_mass_mₑ": 3.9, "electron_masses_by_direction_mₑ": {"in the ab plane": 2.7, "along c": 33}, "electron_density_of_states_mass_mₑ": 3.6, "effective_density_of_conduction_states_at_300_K_per_cm3": 1.7e+20, "distance_to_the_next_conduction_band_of_its_spin_eV": 0.0, "hole_mass_mₑ": 4.6, "hole_masses_by_direction_mₑ": {"in the ab plane": 3.1, "along c": "over 50"}, "hole_density_of_states_mass_mₑ": 9.7, "effective_density_of_valence_states_at_300_K_per_cm3": 7.6e+20, "distance_to_the_next_valence_band_of_its_spin_eV": 0.0}, "structure": {"cell": {"a": 7.254, "c": 27.712}, "sites": [["Rb", "3a", 0, 0, 0], ["Rb", "6c", 0, 0, 0.2194], ["Mn", "3b", 0, 0, 0.5], ["Mn", "6c", 0, 0, 0.3902], ["Br", "9e", 0.5, 0, 0], ["Cl", "18h", 0.1612, 0.8388, 0.5549]], "relaxed_in": "r²SCAN+U+rVV10 (U = 1.7 eV on Mn)", "starting_structure": "a calculated one, made by putting other elements into a structure from the Materials Project or the Crystallography Open Database and relaxing it with the learned potential PET-OMat"}, "ground_state": {"method": "r²SCAN+U+rVV10", "program": "dft", "energy_above_hull_meV_per_atom": 23, "magnetic_order": "antiferromagnetic"}, "notes_on_the_results": {"notes": ["Holes: 3.12 mₑ in the ab plane and 92 along c, with a harmonic mean of 4.61. Their density-of-states mass, with all bands and valleys, is 9.69 mₑ. Two bands of one spin meet at the edge, to within 5 meV.", "The magnetic cell is twice as large as the crystal's primitive cell. That folds the bands, so the next band can be the same one, brought from another wavevector."], "on_the_method": {"known_error": "We have no test on magnets or on bands as narrow as its electrons' and holes', whose masses depend strongly on the functional and the U, and whose real carriers often hop as small polarons."}}, "run_times": {"this_property": ["r²SCAN+U+rVV10 single point with band energies, 8 runs (30 atoms, 50 k-points, spin-polarised): from 31 s (bands at 1 k-point) to 5.7 min (bands at 160 k-points) on 16 vCPUs (Intel Xeon), summing to 23 min.", "BoltzTraP2, band interpolation and Boltzmann transport (30 atoms, 42 bands, 292 irreducible k-points): 7 s on 4 vCPUs (Intel Xeon).", "Together these used 6.1 vCPU-hours."]}}